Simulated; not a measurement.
{"material": "amorphous SiO₂/largely crystalline HfO₂ with an oxide layer of 50% Lu and 50% Ti", "family": "dipole layers between amorphous silica and largely crystalline hafnia", "design": {"dopant": "Lu", "codopant": "Ti", "share": 50}, "added_cations_1e14_per_cm2": {"Lu": 3.63, "Ti": 3.63}, "method": "Learned potentials made this structure. NEP89 quenched the two films, and PET-MAD relaxed them, and then, with every mass set to 25 u, melted the middle of the stack at 5000 K, held it at 3200 K for 4.5 ps, cooled it to 1400 K in 9 ps and then to 100 K, and relaxed it. r²SCAN at 500 eV (PAW, Γ point, dipole correction) then relaxed it for up to 12 steps, towards 0.12 eV/Å. Atoms tagged 0 stayed where the potentials put them, and those tagged 2 moved as one body. The undoped stacks' and crystalline oxides' values were calculated beforehand in the DFT code, with the same PAW files. A threshold shift is the vacuum step of a blank, which is the same stack with a layer of HfO₂, less this stack's.", "check_against_measurements": "This method missed its check: for six elements, differences between mean shifts were 0.32 V off, where 0.25 was allowed and predicting no change gives 0.44. That supports a large change's direction, and not its size. The other quantities are unchecked. No measured shift was compared for Lu. Measured with Ti alone, in other stacks: about +0.25 V for 1 nm of its oxide (Maeng et al., Applied Physics Letters 96, 082905, 2010).", "limits": "There is no silicon channel, gate metal or fixed charge, and the layer was put at the interface by hand. The potentials have no explicit long-range electrostatics. PET-MAD's energies favour large dipoles more than r²SCAN's do, so it probably exaggerates differences between layers. The slab's free faces can set its gap. The melt's height is fixed by an assumed volume for each oxide, which the added thickness mostly repeats.", "note": "This is one small glass. Its step scatters from glass to glass by 0.6 to 1.2 V, depending on the layer, so only the mean of many is a prediction. A state's shares are as the DFT code divides it among the atoms, and another division would give other shares.", "zero_of_the_shifts": "The blank only adds HfO₂ to HfO₂, which should shift nothing, yet its vacuum step lies 0.26 ± 0.05 V from that of the stack with no layer, for an unknown cause. So the zero of these shifts is unsure by about that much, and those from the blank were mostly more negative than the measured ones. This layer's mean shift is negative from the blank and positive from the stack with no layer, so the calculation doesn't show which way it moves a threshold.", "threshold_shift_of_all_cells_V": {"mean": -0.128, "standard_error": 0.069, "cells": 127, "mean_from_the_stack_with_no_layer": 0.135}, "r2SCAN": {"vacuum_step_hafnia_less_silica_eV": -2.081, "slab_gap_eV": 3.433, "highest_filled_state_shares": {"O": 0.9, "Si": 0.0, "Hf": 0.06, "Ti": 0.01, "Lu": 0.02}, "lowest_empty_state_shares": {"O": 0.18, "Si": 0.0, "Hf": 0.05, "Ti": 0.77, "Lu": 0.01}, "threshold_shift_V": 0.256, "largest_force_left_eV_per_angstrom": 0.178, "dopants": {"Lu": {"effective_coordination_number": 5.54, "oxygen_bond_angstrom": 2.222, "share_of_its_oxygens_on_Si": 0.4, "share_of_its_oxygens_on_Hf": 0.55}, "Ti": {"effective_coordination_number": 4.03, "oxygen_bond_angstrom": 1.848, "share_of_its_oxygens_on_Si": 0.59, "share_of_its_oxygens_on_Hf": 0.29}}, "Si_O_Si_bridges": 39, "oxygens_on_one_Si": 18, "O_O_bonds": 0}, "structure_from_the_learned_potentials": {"cell_angstrom": [10.5, 10.5, 29.0], "elements": "O Si O O O O O O Si Si O O O Si O O O Si O O Si O O O Si Si O Si Si Si Si O O O O O O Si Si O Si O Si O O O O O Si Si O O O Si O O O Si O O Si O Si O O Si Si O O O O O Hf O O O Hf O O O O O O O O O Hf O Hf O O O O O O O Hf O O O O O Hf O Hf O O O Hf O Hf Hf Hf O O O Hf O Hf Hf O O O Hf Hf O Hf O Hf O O Hf O O O Hf O Hf Hf Hf O Hf O O O O O O Ti O Ti O O Lu O O Ti O O O Lu Lu Ti O O Lu", "tags": "1100001100011111010100011011000110001000100101011100010010010101011010002121112222112222121221221112211112122222121211112112212221221111121221111111111111111111111111", "positions_angstrom": [[9.887, 2.127, 13.484], [0.716, 1.239, 9.315], [7.84, 9.416, 5.699], [8.157, 5.403, 7.488], [1.144, 0.239, 5.946], [3.814, 4.537, 5.686], [2.78, 8.654, 11.573], [6.724, 0.91, 9.781], [5.002, 1.686, 6.221], [2.759, 5.348, 6.649], [5.724, 2.92, 5.475], [3.48, 4.258, 11.351], [4.259, 0.011, 9.435], [5.048, 4.505, 11.236], [3.065, 2.891, 16.277], [3.023, 6.374, 12.81], [7.448, 3.324, 8.996], [9.226, 8.533, 11.724], [1.737, 1.59, 8.068], [9.508, 2.504, 16.191], [8.158, 5.497, 5.86], [0.932, 2.723, 5.748], [3.029, 6.828, 6.067], [9.316, 5.112, 9.827], [2.327, 5.01, 12.21], [9.995, 9.21, 8.751], [9.524, 8.601, 10.136], [10.058, 5.465, 11.258], [6.322, 9.556, 6.265], [4.019, 7.942, 6.683], [8.679, 4.283, 8.538], [5.291, 5.606, 10.041], [1.626, 0.398, 10.387], [1.177, 5.092, 6.548], [6.14, 9.698, 7.883], [0.122, 8.522, 5.703], [4.264, 4.302, 18.188], [4.744, 5.787, 8.545], [5.435, 4.437, 5.93], [9.903, 0.354, 8.801], [3.01, 7.961, 13.045], [5.652, 0.36, 5.604], [0.051, 3.935, 6.325], [1.825, 8.332, 14.098], [9.838, 3.474, 7.72], [5.697, 3.086, 10.849], [8.956, 8.503, 7.739], [1.879, 4.059, 13.395], [0.547, 7.88, 15.028], [7.04, 2.406, 10.296], [4.578, 7.365, 8.119], [5.369, 8.294, 5.851], [9.338, 4.465, 5.372], [4.932, 10.173, 13.6], [8.583, 6.984, 5.46], [2.973, 9.179, 6.592], [0.055, 2.284, 10.377], [1.333, 9.26, 6.549], [5.412, 1.902, 7.766], [9.893, 7.026, 11.937], [9.041, 8.372, 6.117], [8.035, 2.145, 11.557], [1.845, 1.586, 6.448], [4.446, 8.596, 13.557], [5.596, 4.886, 7.492], [5.962, 4.425, 14.133], [5.606, 0.511, 8.705], [3.397, 1.702, 6.038], [9.599, 10.094, 12.194], [3.217, 5.222, 8.231], [0.969, 8.95, 8.106], [6.674, 5.241, 5.231], [6.467, 7.767, 23.343], [0.406, 6.264, 15.105], [10.423, 6.028, 23.716], [9.239, 4.477, 18.093], [8.234, 2.63, 17.845], [6.04, 6.854, 17.641], [2.365, 9.525, 23.763], [5.17, 9.516, 23.712], [2.684, 4.269, 21.939], [10.464, 4.28, 21.753], [4.372, 1.125, 17.853], [6.699, 2.187, 19.43], [2.366, 6.019, 23.757], [7.94, 0.77, 21.952], [6.466, 0.768, 23.339], [7.612, 9.521, 23.769], [10.476, 4.521, 19.636], [10.471, 0.772, 21.756], [6.823, 4.143, 17.699], [10.416, 2.532, 23.707], [2.69, 0.77, 21.948], [7.807, 8.305, 12.516], [5.221, 7.762, 21.754], [7.942, 7.774, 21.958], [2.842, 2.57, 18.24], [4.211, 0.385, 12.313], [6.555, 0.03, 13.65], [5.213, 4.266, 21.746], [2.36, 2.524, 23.758], [6.866, 1.666, 16.527], [4.818, 1.85, 15.937], [9.153, 9.59, 20.201], [0.169, 0.388, 16.341], [10.472, 7.786, 21.763], [9.123, 0.485, 18.008], [7.936, 4.276, 21.946], [3.804, 6.019, 22.23], [7.607, 2.521, 23.758], [9.054, 6.024, 22.242], [1.216, 4.273, 23.336], [7.803, 9.466, 17.25], [5.219, 0.763, 21.751], [1.233, 1.17, 18.109], [5.169, 6.012, 23.708], [2.671, 7.777, 19.259], [8.186, 6.087, 16.093], [10.042, 7.829, 19.617], [5.272, 0.641, 19.553], [5.165, 2.52, 23.705], [1.096, 9.224, 19.452], [3.244, 7.322, 17.455], [1.222, 7.774, 23.346], [1.217, 0.773, 23.341], [1.084, 6.52, 19.337], [3.806, 9.52, 22.235], [7.612, 6.017, 23.767], [9.05, 2.525, 22.233], [0.53, 8.9, 16.327], [10.422, 9.532, 23.727], [3.8, 2.52, 22.228], [3.969, 6.452, 20.052], [6.466, 9.684, 18.718], [4.063, 9.392, 20.025], [4.514, 5.886, 16.965], [5.583, 2.837, 14.341], [6.462, 4.269, 23.334], [10.456, 0.564, 19.609], [9.058, 9.525, 22.247], [2.69, 7.772, 21.951], [5.709, 4.01, 19.568], [6.695, 5.679, 19.829], [9.23, 6.083, 20.212], [8.795, 0.005, 15.414], [5.094, 5.314, 15.181], [1.333, 1.134, 15.094], [7.564, 4.306, 14.369], [7.941, 9.284, 14.178], [1.166, 5.343, 11.115], [7.813, 5.833, 17.692], [9.59, 8.228, 14.305], [4.355, 0.27, 14.99], [0.913, 3.12, 14.876], [9.58, 2.501, 19.874], [5.702, 5.0, 12.63], [3.23, 10.265, 10.91], [8.598, 7.834, 18.146], [1.612, 3.871, 18.923], [7.061, 8.638, 15.593], [7.926, 2.14, 14.583], [9.014, 6.049, 14.027], [9.71, 1.474, 11.852], [4.04, 2.415, 20.067], [9.469, 4.659, 12.496], [5.882, 7.602, 19.709]]}, "structure_after_r2SCAN": {"cell_angstrom": [10.5, 10.5, 29.0], "elements": "O Si O O O O O O Si Si O O O Si O O O Si O O Si O O O Si Si O Si Si Si Si O O O O O O Si Si O Si O Si O O O O O Si Si O O O Si O O O Si O O Si O Si O O Si Si O O O O O Hf O O O Hf O O O O O O O O O Hf O Hf O O O O O O O Hf O O O O O Hf O Hf O O O Hf O Hf Hf Hf O O O Hf O Hf Hf O O O Hf Hf O Hf O Hf O O Hf O O O Hf O Hf Hf Hf O Hf O O O O O O Ti O Ti O O Lu O O Ti O O O Lu Lu Ti O O Lu", "tags": "1100001100011111010100011011000110001000100101011100010010010101011010002121112222112222121221221112211112122222121211112112212221221111121221111111111111111111111111", "positions_angstrom": [[9.697, 2.03, 13.283], [0.687, 1.283, 9.288], [7.84, 9.416, 5.699], [8.157, 5.403, 7.488], [1.144, 0.239, 5.946], [3.814, 4.537, 5.686], [2.784, 8.63, 11.348], [6.66, 0.897, 9.79], [5.002, 1.686, 6.221], [2.759, 5.348, 6.649], [5.724, 2.92, 5.475], [3.426, 4.414, 11.121], [4.165, 0.034, 9.279], [5.009, 4.545, 11.121], [3.088, 3.218, 16.085], [3.059, 6.457, 12.746], [7.448, 3.324, 8.996], [9.038, 8.504, 11.65], [1.737, 1.59, 8.068], [9.224, 2.693, 15.936], [8.158, 5.497, 5.86], [0.932, 2.723, 5.748], [3.029, 6.828, 6.067], [9.272, 5.011, 9.911], [2.358, 5.133, 12.097], [9.995, 9.21, 8.751], [9.611, 8.541, 10.133], [10.042, 5.43, 11.299], [6.322, 9.556, 6.265], [4.019, 7.942, 6.683], [8.679, 4.283, 8.538], [5.388, 5.654, 9.994], [1.514, 0.442, 10.414], [1.177, 5.092, 6.548], [6.14, 9.698, 7.883], [0.122, 8.522, 5.703], [4.016, 4.644, 18.018], [4.744, 5.787, 8.545], [5.435, 4.437, 5.93], [9.903, 0.354, 8.801], [2.955, 8.048, 12.865], [5.652, 0.36, 5.604], [0.051, 3.935, 6.325], [1.679, 8.447, 13.79], [9.838, 3.474, 7.72], [5.545, 3.082, 10.731], [8.956, 8.503, 7.739], [2.017, 4.132, 13.265], [0.422, 8.102, 14.79], [6.921, 2.425, 10.245], [4.578, 7.365, 8.119], [5.369, 8.294, 5.851], [9.338, 4.465, 5.372], [4.776, 10.298, 13.451], [8.583, 6.984, 5.46], [2.973, 9.179, 6.592], [-0.037, 2.344, 10.294], [1.333, 9.26, 6.549], [5.412, 1.902, 7.766], [9.53, 6.915, 11.883], [9.041, 8.372, 6.117], [7.895, 2.259, 11.527], [1.845, 1.586, 6.448], [4.35, 8.71, 13.433], [5.596, 4.886, 7.492], [5.895, 4.531, 14.012], [5.576, 0.506, 8.674], [3.397, 1.702, 6.038], [9.326, 10.106, 12.043], [3.217, 5.222, 8.231], [0.969, 8.95, 8.106], [6.674, 5.241, 5.231], [6.172, 8.079, 23.044], [0.253, 6.49, 14.987], [10.128, 6.34, 23.417], [9.003, 4.759, 17.799], [8.05, 2.876, 17.647], [5.716, 7.028, 17.361], [2.07, 9.836, 23.464], [4.875, 9.828, 23.413], [2.389, 4.581, 21.64], [10.169, 4.592, 21.454], [4.078, 1.327, 17.63], [6.45, 2.427, 19.188], [2.071, 6.331, 23.458], [7.644, 1.082, 21.653], [6.17, 1.08, 23.04], [7.316, 9.833, 23.47], [10.242, 4.871, 19.331], [10.175, 1.083, 21.457], [6.597, 4.331, 17.462], [10.12, 2.844, 23.408], [2.394, 1.081, 21.649], [7.569, 8.358, 12.36], [4.925, 8.073, 21.455], [7.647, 8.086, 21.659], [2.638, 2.87, 17.974], [4.07, 0.478, 12.146], [6.389, 0.189, 13.461], [4.918, 4.578, 21.447], [2.064, 2.836, 23.459], [6.673, 1.59, 16.389], [4.624, 1.975, 15.748], [8.881, 9.905, 19.921], [0.011, 0.694, 16.099], [10.177, 8.097, 21.464], [8.941, 0.746, 17.743], [7.641, 4.587, 21.647], [3.509, 6.33, 21.93], [7.312, 2.833, 23.459], [8.759, 6.336, 21.943], [0.921, 4.585, 23.037], [7.481, 9.914, 16.972], [4.924, 1.075, 21.452], [1.03, 1.461, 17.864], [4.874, 6.324, 23.409], [2.361, 8.069, 18.922], [7.897, 6.371, 15.874], [9.716, 8.148, 19.292], [5.015, 0.903, 19.306], [4.87, 2.831, 23.406], [0.804, 9.515, 19.134], [2.974, 7.592, 17.142], [0.927, 8.086, 23.047], [0.921, 1.085, 23.042], [0.764, 6.811, 18.982], [3.51, 9.832, 21.936], [7.316, 6.329, 23.468], [8.754, 2.836, 21.934], [0.439, 9.2, 16.0], [10.126, 9.844, 23.428], [3.505, 2.832, 21.929], [3.637, 6.782, 19.776], [6.173, 9.939, 18.503], [3.747, 9.69, 19.749], [4.199, 6.095, 16.66], [5.517, 2.941, 14.204], [6.167, 4.58, 23.035], [10.232, 0.848, 19.336], [8.763, 9.836, 21.948], [2.395, 8.084, 21.652], [5.475, 4.268, 19.317], [6.421, 5.972, 19.547], [8.931, 6.399, 19.906], [8.637, 0.158, 15.15], [5.024, 5.456, 14.994], [1.17, 1.571, 14.943], [7.501, 4.402, 14.214], [7.756, 9.406, 13.973], [1.134, 5.538, 11.094], [7.519, 6.093, 17.478], [9.458, 8.376, 14.029], [4.131, 0.392, 14.803], [0.461, 3.442, 14.337], [9.292, 2.798, 19.554], [5.664, 5.047, 12.494], [3.158, 10.283, 10.755], [8.264, 8.185, 17.862], [1.369, 4.108, 18.731], [6.835, 8.878, 15.397], [7.703, 2.149, 14.356], [8.86, 6.182, 13.962], [9.537, 1.432, 11.659], [3.792, 2.715, 19.792], [9.76, 4.626, 12.682], [5.562, 7.888, 19.388]]}, "run_times": ["melt and quench of 2 cells with the learned potential PET-MAD, 64 runs (166 atoms): 2,174 to 5,168 s each on 4 vCPUs (AMD EPYC, Intel Xeon).", "r²SCAN relaxation, 128 runs (166 atoms): 127 to 1,199 s each on 16 vCPUs (AMD EPYC, Intel Xeon).", "HSE06 single point, 3 runs (166 atoms): 508 to 997 s each on 16 vCPUs (AMD EPYC, Intel Xeon)."]}